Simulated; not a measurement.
{"formula": "NaAgNpCl6", "space_group": "P-31c", "property": "relaxed structure and formation energy", "method": {"name": "r²SCAN+U (U = 1 eV on Np)", "program": "dft", "known_error": "On 18 oxides and halides of Np and Pu in our tests, each left out of the fit of its elements' energies, it missed measured formation enthalpies by 0.04 eV per atom on average, but, partly against estimated enthalpies, it put some halides 0.05 to 0.27 too low."}, "notes": ["A learned potential took the relaxation's first steps, and DFT finished it. No distortion of lower symmetry was looked for, except any that an order of spins or orbitals brings, so the crystal may be unstable against one.", "The values with spin–orbit coupling rest on a further run, with no atom moved and the spins started along c. All the others leave it out.", "The hull is built from a list of measured and predicted phases of these elements, in the same method. Most of those were relaxed by a learned potential and then loosely by DFT, which in a few left the potential's cell as it was.", "The energies of the metals with a U, and of O₂, F₂ and Cl₂, each have a shift that is fitted to measured formation enthalpies.", "In our tests on halides, partly against estimated enthalpies, the method favoured trivalent Np too much, by up to 0.25 eV per atom, which bears on the energy above the hull.", "The formation energy is relative to bcc Na, fcc Ag, Np's fitted energy and Cl₂'s fitted energy.", "Our list of phases has no other structure of this formula, so none was compared.", "The moments on neptunium are the spins alone, without the orbital moment, which opposes the spin and is usually as large or larger. The real moments on neptunium, and their order, may be quite different, or they may vanish.", "Neptunium has no stable isotope, so this crystal is radioactive.", "The formation energy isn't corrected for spin–orbit coupling.", "In our tests on NpO₂ and PuO₂, the gap in r²SCAN+U was 0.9 to 1.4 eV too narrow (against the measured gaps in McCleskey et al., J. Appl. Phys. 113, 013515, 2013).", "With spin–orbit coupling a gap in r²SCAN+U is usually too narrow, so it needn't be nearer the real one than the gap without.", "r²SCAN+U can choose the wrong magnetic order, or give one to a crystal that really has none."], "caution": "Some of these results are doubtful; see the notes after them.", "structure": {"cell": {"a": 6.837, "c": 11.953}, "sites": [["Na", "2c", "1/3", "2/3", 0.25], ["Ag", "2b", 0, 0, 0], ["Np", "2d", "2/3", "1/3", 0.25], ["Cl", "12i", 0.0183, 0.3494, 0.6257]], "relaxed_in": "r²SCAN+U (U = 1 eV on Np)", "before_relaxation": {"source": "a calculated one from the Alexandria database", "space_group": "P-31c", "cell": {"a": 6.915, "c": 12.094}, "sites": [["Na", "2c", "1/3", "2/3", 0.25], ["Ag", "2b", 0, 0, 0], ["Np", "2d", "2/3", "1/3", 0.25], ["Cl", "12i", 0.0233, 0.3518, 0.627]]}}, "values": {"formation_energy_eV_per_atom": -1.774, "energy_above_hull_meV_per_atom": 5, "band_gap_eV": 1.92, "gap_is_direct": false, "least_direct_gap_eV": 1.94, "density_g_per_cm3": 3.99, "volume_Å3_per_atom": 26.88, "magnetic_order": "ferromagnetic", "kind_of_order_is_decided_in_this_method": false, "net_moment_μB_per_formula_unit": 3.0, "band_gap_with_spin_orbit_eV": 1.81, "dimensions_of_bonding": 3, "is_polar": false, "nearest_neighbours_Å": {"Np–Cl": 2.62, "Ag–Cl": 2.77, "Na–Cl": 2.78}, "neighbours": {"Na": "6 Cl at 2.78 Å [NaCl₆ octahedron, angles 83 to 94°]", "Ag": "6 Cl at 2.77 Å [AgCl₆ octahedron, angles 87 to 93°]", "Np": "6 Cl at 2.62 Å [NpCl₆ octahedron]", "Cl": "1 Np at 2.62 Å, 1 Ag at 2.77 Å and 1 Na at 2.78 Å"}, "shortest_distances_of_other_pairs_Å": {"Na–Np": 3.95}, "lowest_mixture_of_other_formulas": [{"formula": "Ag2NpCl6", "space_group": "Pnnm", "share_of_atoms": 0.5, "formation_energy_eV_per_atom": -1.448, "structure_is_from": "OQMD"}, {"formula": "Na2NpCl6", "space_group": "P4_2/mnm", "share_of_atoms": 0.5, "formation_energy_eV_per_atom": -2.111, "structure_is_from": "Alexandria"}], "energy_above_that_mixture_meV_per_atom": 5}, "notes_on_the_results": {"notes": ["The lowest orders that were compared lie within 1 meV per magnetic atom of each other, so in this method the crystal would order only below about 10 K, if at all, unless other pairs of spins couple more strongly.", "Through its 6 Cl, Na shares edges with 3 Np, and corners with 6 Ag. Through its 6 Cl, Ag shares corners with 6 Na and 6 Np. Through its 6 Cl, Np shares edges with 3 Na, and corners with 6 Ag.", "The magnetic order is undecided, since the lowest states are too close to rank with confidence.", "Occupations of the f shells' natural orbitals, out of 1 for each spin, with U = 1 eV on Np: Np, majority 1.00 × 3, 0.16, 0.15 × 2, 0.00 and minority 0.10, 0.09 × 2, 0.03 × 3, 0.00. These 5f orbitals are found without spin–orbit coupling, which would mix them, so the real states are combinations of them.", "The electrons with a U may settle in several states, and this is the lowest that a search found in this cell.", "The band gap runs from the top of the valence bands at M in the minority spin to the bottom of the conduction bands at a point near k = (0.33, 0.33, 0.27) in the other. The least direct gap within one spin lies at a point near k = (0.44, 0.06, 0.25). Here k is in the reciprocal axes of the conventional cell."]}, "run_times": {"relaxation_and_ground_state": ["The learned potential PET-OMat, first guess at the structure, which DFT may not use (18 atoms): 14 s on 4 vCPUs (AMD EPYC).", "r²SCAN+U single point, 7 runs (18 atoms): from 33 s (32 k-points, light settings) to 72 s (32 k-points, spin-polarised) on 4 vCPUs (Intel Xeon), summing to 5.8 min.", "r²SCAN+U single point, 6 runs (spin-polarised): from 27 s (36 atoms, 16 k-points, light settings) to 56 s (18 atoms, 96 k-points) on 16 vCPUs (Intel Xeon), summing to 4.1 min.", "r²SCAN+U search for the lowest filling of the orbitals, 2 runs (18 atoms, 12 k-points, spin-polarised, light settings): 38 s to 8.4 min each on 4 vCPUs (Intel Xeon).", "r²SCAN+U relaxation (18 atoms, 32 k-points, spin-polarised, 5 steps): 80 s on 16 vCPUs (Intel Xeon).", "r²SCAN+U single point with band energies, 3 runs (18 atoms, spin-polarised): from 25 s (18 k-points, bands at 12 k-points) to 59 s (96 k-points, bands at 27 k-points) on 16 vCPUs (Intel Xeon), summing to 2.4 min.", "r²SCAN+U+SOC single point with band energies, 2 runs (18 atoms, 18 k-points): 5.0 min (bands at 12 k-points) and 18 min (with a search for the band edges over many further k-points) on 16 vCPUs (Intel Xeon).", "Together these used 9.2 vCPU-hours."]}}